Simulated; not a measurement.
{"formula": "Ca3Mg2Pt3In", "space_group": "Amm2", "property": "plasma frequency and Fermi velocity", "method": {"name": "r²SCAN", "program": "The DFT code and BoltzTraP2 26.3.1", "known_error": "In our tests on 28 metals, its plasma frequencies missed the measured ones by 13% in the median and were mostly too high, most of all in the magnets Fe and FeSn, at 1.7 and 2.6 times the measured."}, "notes": ["BoltzTraP2 interpolated the bands from 462 irreducible k-points. The sums over the Fermi surface are at 300 K, without spin–orbit coupling. The plasma frequency is Drude's, unscreened. All electrons are taken to have one mean free path λ, which isn't calculated. Correlations that make electrons heavier are left out."], "structure": {"cell": {"a": 4.238, "b": 12.652, "c": 7.329}, "sites": [["Ca", "2a", 0, 0, 0], ["Ca", "4d", 0, 0.2058, 0.3788], ["Mg", "4e", 0.5, 0.1224, 0.7097], ["Pt", "2a", 0, 0, 0.5886], ["Pt", "4e", 0.5, 0.1687, 0.0844], ["In", "2b", 0.5, 0, 0.3376]], "relaxed_in": "r²SCAN", "starting_structure": "a calculated one, made by putting other elements into a structure from the Materials Project or the Crystallography Open Database and relaxing it with the learned potential PET-OMat"}, "values": {"plasma_frequency_eV": 4.24, "rms_fermi_velocity_1e5_m_per_s": 6.24, "resistivity_times_mean_free_path_1e-16_ohm_m2": 18.5, "lowest_plasma_frequency_eV": 3.72, "highest_plasma_frequency_eV": 4.5, "resistivity_times_mean_free_path_along_best_axis_1e-16_ohm_m2": 17.4, "resistivity_times_mean_free_path_along_worst_axis_1e-16_ohm_m2": 20.6}, "ground_state": {"method": "r²SCAN", "program": "dft", "energy_above_hull_meV_per_atom": 11, "magnetic_order": "none"}, "notes_on_the_results": {"notes": ["The plasma frequency is 4.50 eV along b, 4.46 along c and 3.72 along a, with a root mean square of 4.24. On their own k-mesh, these sums have 0.39 states per eV and atom at the Fermi level.", "The resistivity times λ is 17.4 × 10⁻¹⁶ Ω m² along c, 17.7 along b and 20.6 along a, with a harmonic mean of 18.5."]}, "run_times": {"this_property": ["r²SCAN single point with band energies (9 atoms, 224 k-points, bands at 81 k-points): 29 s on 4 vCPUs (AMD EPYC).", "r²SCAN single point with band energies, 4 runs (9 atoms, 224 k-points): from 16 s (bands at 462 k-points) to 29 s (bands at 320 k-points) on 16 vCPUs (AMD EPYC), summing to 89 s.", "BoltzTraP2, band interpolation and Boltzmann transport, 3 runs (9 atoms, 6 bands): from 6 s (81 irreducible k-points) to 10 s (462 irreducible k-points) on 4 vCPUs (AMD EPYC), summing to 22 s.", "Together these used 27 vCPU-minutes."]}}